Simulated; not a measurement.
{"formula": "Ag2CdSnS4", "space_group": "Pc", "property": "point defect", "of": {"defect": "S vacancy", "site": ["S", "2a", 0.3736, 0.1474, 0.9961]}, "method": {"name": "HSE06 supercell at one k-point, with the atoms held where r²SCAN+rVV10 left them after a search in PBEsol, and corrected for its size", "program": "VASP 6.6.1, with our DFT code for the band gap and the permittivities, and pydefect 0.10.1 for the correction", "known_error": "Seven anion vacancies' levels were 0.5 eV from measured ones on average."}, "notes": ["Only the nearest neighbours are listed, so longer bonds may be left out.", "The remaining notes are on the crystal's structure and ground state.", "r²SCAN+rVV10 puts Cu's and Ag's filled d levels too high, so such a compound's gap is typically 0.6 to 1.1 eV too narrow, and can close."], "caution": "Some of these results are doubtful; see the notes after them.", "structure": {"cell": {"a": 6.73, "b": 7.037, "c": 10.608, "beta": 129.5}, "sites": [["Ag", "2a", 0, 0.1566, 0], ["Ag", "2a", 0.2629, 0.3293, 0.7515], ["Cd", "2a", 0.7474, 0.324, 0.2448], ["Sn", "2a", 0.4981, 0.1742, 0.4981], ["S", "2a", 0.1353, 0.3306, 0.2552], ["S", "2a", 0.3736, 0.1474, 0.9961], ["S", "2a", 0.6271, 0.3324, 0.7421], ["S", "2a", 0.8579, 0.1781, 0.5]], "relaxed_in": "r²SCAN+rVV10", "starting_structure": "a calculated one from the Open Quantum Materials Database"}, "values": {"host_band_gap_eV": 1.58, "stable_charges": [2, 0], "further_charges_may_be_stable": true, "transition_levels": [{"charges": "+2/0", "above_valence_band_eV": 0.27, "below_conduction_band_eV": 1.32}]}, "ground_state": {"method": "r²SCAN+rVV10", "program": "our DFT code", "energy_above_hull_meV_per_atom": 6, "magnetic_order": "none"}, "notes_on_the_results": {"notes": ["Charges from +2 to 0 were calculated, in a supercell of 48 atoms whose images lie 9.7 Å apart. There, at one mean-value k-point, away from Γ, VASP relaxed nine defect structures with PBEsol, and then, with r²SCAN+rVV10, the best at each charge that the defect held. A relaxation stops, often at its first step in the second functional, once it is predicted to gain under 4 meV more in the first or 8 meV in the second, and that gain is counted. One that runs out of steps may have up to 50 meV left. The size correction (after Kumagai and Oba) uses a static permittivity of 9.1 to 9.5 by axis. Of three sites it is on the one that is lowest at a charge of +2, by 0.04 and 0.17 eV in PBEsol. Its other charges were started only there, and on another site its levels may differ. Of the four sites that S has, only three were calculated.", "VASP then ran HSE06 on three of the defect's structures and on the perfect cell, with the atoms held. Those are the states that were stable in r²SCAN or might become so, and the hybrid hasn't tested any other charge. The valence-band top is the perfect cell's highest level, moved by r²SCAN's step from its k-point to the true top, and the gap of 1.6 eV is HSE06's by our DFT code. These values leave out spin–orbit coupling, which narrows the ground state's gap by 0.02 eV.", "As the Fermi level rises through the gap, the defect's charge goes from +2 to 0. (+2/0) lies 0.27 eV above the valence-band top and 1.32 eV below the conduction-band bottom. It takes more than one electron at once (negative U), and there the charge +1 lies 0.49 eV higher. No negative state was found to be stable in the gap.", "Counting from the valence-band top, the study from r²SCAN+rVV10's energies, in the same gap, has (+2/0) at 0.22 eV.", "At a charge of +2, one Sn atom nearby moves 1.0 Å away from the site, and then has 3 S at 2.37 Å and 1 Ag at 2.87 Å. At a charge of 0, its nearest Sn (at first 2.41 Å away) moves about 0.5 Å inwards, its nearest Cd (at first 2.53 Å away) moves about 0.5 Å inwards, and its 2 nearest Ag (at first 2.54 Å away) move about 0.55 Å outwards.", "No run was made at a negative charge, since the search stops where PBEsol shows no level of the defect's own for more electrons, so such a state isn't ruled out. That near the valence-band top, and at so high a charge, (+2/0) may not lie in the gap at all, given the error of the correction for the cell's size."]}, "run_times": {"this_property": ["Our DFT code, r²SCAN single point (16 atoms, 36 k-points): 19 s on 4 vCPUs (AMD EPYC).", "Our DFT code, r²SCAN single point (16 atoms, 96 k-points): 12 s on 16 vCPUs (AMD EPYC).", "Our DFT code, r²SCAN single point with band energies (16 atoms, 72 k-points, bands at 127 k-points): 30 s on 16 vCPUs (AMD EPYC).", "Our DFT code, r²SCAN single point with band energies, 2 runs (16 atoms): 30 s (54 k-points, bands at 4 k-points) and 36 s (72 k-points, bands at 5 k-points) on 4 vCPUs (AMD EPYC).", "Our DFT code, HSE06 single point (16 atoms, 54 k-points): 2.7 min on 32 vCPUs (AMD EPYC).", "Our DFT code, r²SCAN DFPT Γ-point phonons, permittivity and Born charges with their ground state (16 atoms, 72 k-points, 294-point k-mesh for the density and further k-points of its own for the field's response): 7.8 min on 16 vCPUs (AMD EPYC).", "pydefect, finite-size charge corrections, 10 runs: 2 to 3 s each on 4 vCPUs (AMD EPYC), summing to 21 s.", "Its runs, timed or not, include those on the perfect crystal, and the semilocal search for the defect's structures."]}}